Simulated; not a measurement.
{"material": "amorphous P₀.₉Sc₀.₁O₂.₄ on 4H-SiC", "family": "amorphous insulators on GaN and silicon carbide", "design": {"channel": "4H-SiC", "host": "P", "guest": "Sc", "share": 0.1, "nitrogen": 0}, "what": "one periodic stack of amorphous P₀.₉Sc₀.₁O₂.₄ and 4H-SiC(0001), with two interfaces", "formula": "Sc3C120H24O84P27Si120", "method": "Quenched from the melt with the learned potential PET-MAD, and partly relaxed in r²SCAN with the channel's inner planes held. The barriers use this stack's line-up, HSE06 edges for the channel, and dielectric-dependent PBE0 edges for the vibrating glass. The channel is two mirrored halves, whose backs are capped with hydrogen and face each other across a gap.", "check_against_measurements": {"summary": "Barriers for holes were compared with 18 photoemission values from three groups, mostly of simple oxides on GaN. A change of insulator within one group's values was 0.63 eV off, against 1.03 eV for predicting no change, but among the metal oxides alone it was hardly better than predicting no change. Barriers for electrons failed the same check (1.6 eV off, no better than no change), and oxynitrides, the interface's own dipole and the other properties are unchecked.", "properties": {"barrier for holes": {"bar": "missed, with an error in a change of 0.63 eV, where 0.5 was allowed and predicting no change gives 1.03", "least_change_taken_as_resolved": "0.65 eV"}}, "failed": {"barrier for electrons": "an error in a change of 1.63 eV, against a bar of 0.50 and 1.60 for predicting no change"}}, "known_limit": "Against 12 measured cases on GaN and SiC, ten of this method's conduction edges were within about 0.8 eV, as often high as low. MgO's was about 3 eV too low, and that of an oxide of Al and Ti 1.5 eV too high. So a change in the barrier for electrons between insulators was no better than predicting none.", "caveats": ["By our own rule, a cell is partly crystallised if its cations' strongest Bragg peak is over half a perfect crystal's. Glassy ones have 0.15 to 0.4 of it, and some lie between.", "The hybrid's gaps of these glasses can miss those of real films by about 2 eV either way. Silica's is 9.9 eV against a measured 8.9 (Afanas'ev and Stesmans, 2000), and MgO's barriers on GaN are 2.3 eV for holes and 0.1 for electrons, against a measured 1.2 and 2.8 (Supardan and colleagues, 2019)."], "quench_ps": 13.8, "partly_crystallised": false, "strongest_bragg_peak_of_the_cations": 0.218, "barriers_ev": {"electrons": 4.7, "holes": 1.279}, "r2scan_gap_at_one_k_point_ev": 0.854, "largest_force_left_ev_angstrom": 0.071, "structure_from_learned_potential": {"lattice_angstrom": [[9.228, 5.328, 0.0], [-9.228, 5.328, 0.0], [0.0, 0.0, 50.085]], "sites_fractional": [["Si", 0.9959, 0.5051, 0.5477], ["Si", 0.1651, 0.8348, 0.5466], ["Si", 0.0036, 0.998, 0.5473], ["Si", 0.1674, 0.3485, 0.5442], ["Si", 0.3337, 0.672, 0.5447], ["Si", 0.3302, 0.164, 0.5474], ["Si", 0.4854, 0.4886, 0.5487], ["Si", 0.6609, 0.832, 0.5475], ["Si", 0.5021, 0.0031, 0.5448], ["Si", 0.6722, 0.338, 0.5497], ["Si", 0.8293, 0.6623, 0.5493], ["Si", 0.8468, 0.1722, 0.5486], ["C", 0.1666, 0.6694, 0.5346], ["C", 0.3335, 0.0011, 0.534], ["C", 0.1663, 0.1731, 0.5354], ["C", 0.337, 0.507, 0.5328], ["C", 0.5012, 0.8364, 0.533], ["C", 0.4987, 0.3305, 0.5363], ["C", 0.6587, 0.6625, 0.5374], ["C", 0.8336, 0.9978, 0.5367], ["C", 0.6736, 0.1693, 0.5365], ["C", 0.8308, 0.5012, 0.5339], ["C", 0.9977, 0.8314, 0.5344], ["C", 0.9981, 0.3381, 0.5336], ["Si", 0.166, 0.6671, 0.4968], ["Si", 0.3332, 0.0002, 0.4965], ["Si", 0.1667, 0.1677, 0.4971], ["Si", 0.3349, 0.5015, 0.4959], ["Si", 0.5004, 0.8336, 0.4959], ["Si", 0.5003, 0.3332, 0.4977], ["Si", 0.6648, 0.6652, 0.498], ["Si", 0.8332, 0.9993, 0.4975], ["Si", 0.669, 0.1682, 0.4976], ["Si", 0.8327, 0.5002, 0.4972], ["Si", 0.9991, 0.8321, 0.497], ["Si", 0.9986, 0.3339, 0.4965], ["C", 0.1667, 0.5, 0.4844], ["C", 0.3333, 0.8333, 0.4844], ["C", 0.1667, 1.0, 0.4844], ["C", 0.3333, 0.3333, 0.4844], ["C", 0.5, 0.6667, 0.4844], ["C", 0.5, 0.1667, 0.4844], ["C", 0.6667, 0.5, 0.4844], ["C", 0.8333, 0.8333, 0.4844], ["C", 0.6667, 1.0, 0.4844], ["C", 0.8333, 0.3333, 0.4844], ["C", 0.0, 0.6667, 0.4844], ["C", 0.0, 0.1667, 0.4844], ["Si", 0.1667, 0.5, 0.4466], ["Si", 0.3333, 0.8333, 0.4466], ["Si", 0.1667, 1.0, 0.4466], ["Si", 0.3333, 0.3333, 0.4466], ["Si", 0.5, 0.6667, 0.4466], ["Si", 0.5, 0.1667, 0.4466], ["Si", 0.6667, 0.5, 0.4466], ["Si", 0.8333, 0.8333, 0.4466], ["Si", 0.6667, 1.0, 0.4466], ["Si", 0.8333, 0.3333, 0.4466], ["Si", 0.0, 0.6667, 0.4466], ["Si", 0.0, 0.1667, 0.4466], ["C", 0.1667, 0.6667, 0.434], ["C", 0.3333, 0.0, 0.434], ["C", 0.1667, 0.1667, 0.434], ["C", 0.3333, 0.5, 0.434], ["C", 0.5, 0.8333, 0.434], ["C", 0.5, 0.3333, 0.434], ["C", 0.6667, 0.6667, 0.434], ["C", 0.8333, 0.0, 0.434], ["C", 0.6667, 0.1667, 0.434], ["C", 0.8333, 0.5, 0.434], ["C", 0.0, 0.8333, 0.434], ["C", 0.0, 0.3333, 0.434], ["Si", 0.1667, 0.6667, 0.3963], ["Si", 0.3333, 0.0, 0.3963], ["Si", 0.1667, 0.1667, 0.3963], ["Si", 0.3333, 0.5, 0.3963], ["Si", 0.5, 0.8333, 0.3963], ["Si", 0.5, 0.3333, 0.3963], ["Si", 0.6667, 0.6667, 0.3963], ["Si", 0.8333, 0.0, 0.3963], ["Si", 0.6667, 0.1667, 0.3963], ["Si", 0.8333, 0.5, 0.3963], ["Si", 0.0, 0.8333, 0.3963], ["Si", 0.0, 0.3333, 0.3963], ["C", 1.0, 0.5, 0.3839], ["C", 0.1667, 0.8333, 0.3839], ["C", 0.0, 0.0, 0.3839], ["C", 0.1667, 0.3333, 0.3839], ["C", 0.3333, 0.6667, 0.3839], ["C", 0.3333, 0.1667, 0.3839], ["C", 0.5, 0.5, 0.3839], ["C", 0.6667, 0.8333, 0.3839], ["C", 0.5, 1.0, 0.3839], ["C", 0.6667, 0.3333, 0.3839], ["C", 0.8333, 0.6667, 0.3839], ["C", 0.8333, 0.1667, 0.3839], ["Si", 1.0, 0.5, 0.3461], ["Si", 0.1667, 0.8333, 0.3461], ["Si", 0.0, 0.0, 0.3461], ["Si", 0.1667, 0.3333, 0.3461], ["Si", 0.3333, 0.6667, 0.3461], ["Si", 0.3333, 0.1667, 0.3461], ["Si", 0.5, 0.5, 0.3461], ["Si", 0.6667, 0.8333, 0.3461], ["Si", 0.5, 1.0, 0.3461], ["Si", 0.6667, 0.3333, 0.3461], ["Si", 0.8333, 0.6667, 0.3461], ["Si", 0.8333, 0.1667, 0.3461], ["C", 0.1667, 0.6667, 0.3335], ["C", 0.3333, 0.0, 0.3335], ["C", 0.1667, 0.1667, 0.3335], ["C", 0.3333, 0.5, 0.3335], ["C", 0.5, 0.8333, 0.3335], ["C", 0.5, 0.3333, 0.3335], ["C", 0.6667, 0.6667, 0.3335], ["C", 0.8333, 0.0, 0.3335], ["C", 0.6667, 0.1667, 0.3335], ["C", 0.8333, 0.5, 0.3335], ["C", 0.0, 0.8333, 0.3335], ["C", 0.0, 0.3333, 0.3335], ["H", 0.1667, 0.6667, 0.3121], ["H", 0.3333, 0.0, 0.3121], ["H", 0.1667, 0.1667, 0.3121], ["H", 0.3333, 0.5, 0.3121], ["H", 0.5, 0.8333, 0.3121], ["H", 0.5, 0.3333, 0.3121], ["H", 0.6667, 0.6667, 0.3121], ["H", 0.8333, 0.0, 0.3121], ["H", 0.6667, 0.1667, 0.3121], ["H", 0.8333, 0.5, 0.3121], ["H", 0.0, 0.8333, 0.3121], ["H", 0.0, 0.3333, 0.3121], ["Si", 0.0041, 0.5023, 0.0011], ["Si", 0.1673, 0.8317, 0.0011], ["Si", 0.9962, 0.9975, 0.9985], ["Si", 0.1699, 0.3287, 0.9986], ["Si", 0.3329, 0.6672, 0.0016], ["Si", 0.3294, 0.1694, 0.9987], ["Si", 0.509, 0.5087, 0.0002], ["Si", 0.6692, 0.8338, 0.0023], ["Si", 0.5049, 0.0055, 0.0007], ["Si", 0.6672, 0.3296, 0.0004], ["Si", 0.8329, 0.6686, 0.0018], ["Si", 0.8302, 0.1658, 0.0008], ["C", 0.1678, 0.667, 0.0141], ["C", 0.3341, 0.0023, 0.011], ["C", 0.164, 0.1638, 0.0126], ["C", 0.336, 0.5003, 0.0113], ["C", 0.5001, 0.8348, 0.0122], ["C", 0.5012, 0.3357, 0.011], ["C", 0.6693, 0.669, 0.015], ["C", 0.8335, 0.002, 0.0129], ["C", 0.6674, 0.1676, 0.0144], ["C", 0.8346, 0.4996, 0.0117], ["C", 0.0021, 0.8335, 0.0124], ["C", 0.0026, 0.3334, 0.011], ["Si", 0.1666, 0.6667, 0.0512], ["Si", 0.3333, 0.0009, 0.0499], ["Si", 0.1659, 0.166, 0.05], ["Si", 0.3337, 0.4996, 0.05], ["Si", 0.5, 0.8338, 0.0505], ["Si", 0.4999, 0.3337, 0.0498], ["Si", 0.667, 0.6668, 0.0515], ["Si", 0.8338, 0.0007, 0.0505], ["Si", 0.6667, 0.1667, 0.0512], ["Si", 0.8334, 0.4997, 0.0503], ["Si", 0.0006, 0.8339, 0.0503], ["Si", 0.0008, 0.333, 0.0499], ["C", 0.1667, 0.5, 0.0627], ["C", 0.3333, 0.8333, 0.0627], ["C", 0.1667, 1.0, 0.0627], ["C", 0.3333, 0.3333, 0.0627], ["C", 0.5, 0.6667, 0.0627], ["C", 0.5, 0.1667, 0.0627], ["C", 0.6667, 0.5, 0.0627], ["C", 0.8333, 0.8333, 0.0627], ["C", 0.6667, 1.0, 0.0627], ["C", 0.8333, 0.3333, 0.0627], ["C", 0.0, 0.6667, 0.0627], ["C", 0.0, 0.1667, 0.0627], ["Si", 0.1667, 0.5, 0.1005], ["Si", 0.3333, 0.8333, 0.1005], ["Si", 0.1667, 1.0, 0.1005], ["Si", 0.3333, 0.3333, 0.1005], ["Si", 0.5, 0.6667, 0.1005], ["Si", 0.5, 0.1667, 0.1005], ["Si", 0.6667, 0.5, 0.1005], ["Si", 0.8333, 0.8333, 0.1005], ["Si", 0.6667, 1.0, 0.1005], ["Si", 0.8333, 0.3333, 0.1005], ["Si", 0.0, 0.6667, 0.1005], ["Si", 0.0, 0.1667, 0.1005], ["C", 0.1667, 0.6667, 0.1131], ["C", 0.3333, 0.0, 0.1131], ["C", 0.1667, 0.1667, 0.1131], ["C", 0.3333, 0.5, 0.1131], ["C", 0.5, 0.8333, 0.1131], ["C", 0.5, 0.3333, 0.1131], ["C", 0.6667, 0.6667, 0.1131], ["C", 0.8333, 0.0, 0.1131], ["C", 0.6667, 0.1667, 0.1131], ["C", 0.8333, 0.5, 0.1131], ["C", 0.0, 0.8333, 0.1131], ["C", 0.0, 0.3333, 0.1131], ["Si", 0.1667, 0.6667, 0.1508], ["Si", 0.3333, 0.0, 0.1508], ["Si", 0.1667, 0.1667, 0.1508], ["Si", 0.3333, 0.5, 0.1508], ["Si", 0.5, 0.8333, 0.1508], ["Si", 0.5, 0.3333, 0.1508], ["Si", 0.6667, 0.6667, 0.1508], ["Si", 0.8333, 0.0, 0.1508], ["Si", 0.6667, 0.1667, 0.1508], ["Si", 0.8333, 0.5, 0.1508], ["Si", 0.0, 0.8333, 0.1508], ["Si", 0.0, 0.3333, 0.1508], ["C", 1.0, 0.5, 0.1633], ["C", 0.1667, 0.8333, 0.1633], ["C", 0.0, 0.0, 0.1633], ["C", 0.1667, 0.3333, 0.1633], ["C", 0.3333, 0.6667, 0.1633], ["C", 0.3333, 0.1667, 0.1633], ["C", 0.5, 0.5, 0.1633], ["C", 0.6667, 0.8333, 0.1633], ["C", 0.5, 1.0, 0.1633], ["C", 0.6667, 0.3333, 0.1633], ["C", 0.8333, 0.6667, 0.1633], ["C", 0.8333, 0.1667, 0.1633], ["Si", 1.0, 0.5, 0.2011], ["Si", 0.1667, 0.8333, 0.2011], ["Si", 0.0, 0.0, 0.2011], ["Si", 0.1667, 0.3333, 0.2011], ["Si", 0.3333, 0.6667, 0.2011], ["Si", 0.3333, 0.1667, 0.2011], ["Si", 0.5, 0.5, 0.2011], ["Si", 0.6667, 0.8333, 0.2011], ["Si", 0.5, 1.0, 0.2011], ["Si", 0.6667, 0.3333, 0.2011], ["Si", 0.8333, 0.6667, 0.2011], ["Si", 0.8333, 0.1667, 0.2011], ["C", 0.1667, 0.6667, 0.2137], ["C", 0.3333, 0.0, 0.2137], ["C", 0.1667, 0.1667, 0.2137], ["C", 0.3333, 0.5, 0.2137], ["C", 0.5, 0.8333, 0.2137], ["C", 0.5, 0.3333, 0.2137], ["C", 0.6667, 0.6667, 0.2137], ["C", 0.8333, 0.0, 0.2137], ["C", 0.6667, 0.1667, 0.2137], ["C", 0.8333, 0.5, 0.2137], ["C", 0.0, 0.8333, 0.2137], ["C", 0.0, 0.3333, 0.2137], ["H", 0.1667, 0.6667, 0.235], ["H", 0.3333, 0.0, 0.235], ["H", 0.1667, 0.1667, 0.235], ["H", 0.3333, 0.5, 0.235], ["H", 0.5, 0.8333, 0.235], ["H", 0.5, 0.3333, 0.235], ["H", 0.6667, 0.6667, 0.235], ["H", 0.8333, 0.0, 0.235], ["H", 0.6667, 0.1667, 0.235], ["H", 0.8333, 0.5, 0.235], ["H", 0.0, 0.8333, 0.235], ["H", 0.0, 0.3333, 0.235], ["O", 0.9257, 0.554, 0.9095], ["P", 0.9621, 0.7063, 0.8925], ["O", 0.4196, 0.4766, 0.7465], ["O", 0.9253, 0.0841, 0.624], ["P", 0.6825, 0.686, 0.9559], ["O", 0.6711, 0.3037, 0.9679], ["O", 0.5448, 0.5485, 0.9677], ["P", 0.2629, 0.2789, 0.7], ["O", 0.6251, 0.8366, 0.5816], ["O", 0.2581, 0.3995, 0.6873], ["O", 0.1496, 0.4916, 0.7321], ["O", 0.4608, 0.8469, 0.6201], ["P", 0.0552, 0.5577, 0.7406], ["O", 0.3086, 0.6695, 0.9682], ["O", 0.3828, 0.3797, 0.932], ["O", 0.2124, 0.1383, 0.6809], ["O", 0.1073, 0.6991, 0.8814], ["P", 0.2997, 0.2079, 0.7922], ["O", 0.1594, 0.215, 0.7252], ["O", 0.9967, 0.5183, 0.5791], ["O", 0.0216, 0.8228, 0.9139], ["O", 0.9738, 0.9789, 0.9674], ["P", 0.5254, 0.4349, 0.7313], ["Sc", 0.9559, 0.9582, 0.926], ["O", 0.7241, 0.3376, 0.6901], ["O", 0.0996, 0.451, 0.8951], ["O", 0.3675, 0.7744, 0.6987], ["P", 0.9915, 0.2325, 0.6077], ["O", 0.6848, 0.3437, 0.5813], ["O", 0.9537, 0.6938, 0.6298], ["O", 0.4049, 0.6311, 0.7851], ["P", 0.5997, 0.384, 0.7833], ["O", 0.9376, 0.0353, 0.7043], ["O", 0.2909, 0.9545, 0.684], ["O", 0.8313, 0.096, 0.6685], ["O", 0.5814, 0.4385, 0.6673], ["Sc", 0.185, 0.5764, 0.6945], ["O", 0.1817, 0.3178, 0.9664], ["O", 0.1829, 0.6654, 0.9268], ["O", 0.1552, 0.2564, 0.6063], ["O", 0.8225, 0.6527, 0.5808], ["P", 0.4222, 0.5107, 0.7779], ["O", 0.3016, 0.3588, 0.7902], ["O", 0.5113, 0.9611, 0.6656], ["O", 0.5516, 0.3396, 0.7525], ["O", 0.1831, 0.4223, 0.5744], ["O", 0.8552, 0.6924, 0.8733], ["P", 0.0758, 0.5697, 0.9008], ["P", 0.1669, 0.9925, 0.5933], ["O", 0.111, 0.9626, 0.7178], ["P", 0.4287, 0.9321, 0.6946], ["O", 0.4965, 0.9791, 0.5782], ["P", 0.9549, 0.0354, 0.8617], ["P", 0.7934, 0.0402, 0.6986], ["O", 0.0303, 0.9918, 0.5798], ["O", 0.0337, 0.5301, 0.9676], ["O", 0.0846, 0.9898, 0.8582], ["O", 0.5315, 0.0309, 0.968], ["Sc", 0.8461, 0.5064, 0.6039], ["O", 0.6641, 0.9045, 0.7042], ["P", 0.262, 0.2594, 0.9453], ["P", 0.8574, 0.3427, 0.7042], ["O", 0.9801, 0.3477, 0.621], ["P", 0.5212, 0.0047, 0.636], ["O", 0.0833, 0.6629, 0.7173], ["P", 0.7855, 0.0059, 0.6416], ["P", 0.4855, 0.8395, 0.5899], ["O", 0.3024, 0.1298, 0.5799], ["P", 0.7201, 0.4438, 0.666], ["O", 0.2481, 0.1162, 0.7688], ["O", 0.8101, 0.6709, 0.9693], ["O", 0.5705, 0.5173, 0.7869], ["O", 0.6534, 0.5531, 0.7196], ["O", 0.6697, 0.8136, 0.9698], ["O", 0.5067, 0.0478, 0.7136], ["O", 0.9611, 0.0112, 0.7549], ["O", 0.6712, 0.1654, 0.9254], ["O", 0.9831, 0.3984, 0.6858], ["O", 0.7695, 0.4051, 0.6408], ["P", 0.2056, 0.1517, 0.8503], ["O", 0.3466, 0.2219, 0.8629], ["O", 0.841, 0.9802, 0.8419], ["O", 0.8033, 0.1642, 0.9682], ["O", 0.8091, 0.1789, 0.7126], ["O", 0.3285, 0.5202, 0.62], ["O", 0.6882, 0.068, 0.6291], ["O", 0.4171, 0.4341, 0.5807], ["O", 0.169, 0.8019, 0.9675], ["P", 0.2833, 0.4211, 0.5976], ["O", 0.1645, 0.9929, 0.6221], ["O", 0.9046, 0.1786, 0.5805], ["O", 0.0447, 0.592, 0.7683], ["O", 0.8814, 0.4165, 0.7314], ["O", 0.0912, 0.2041, 0.8559], ["O", 0.4648, 0.2589, 0.7993], ["O", 0.919, 0.0213, 0.8913], ["O", 0.412, 0.309, 0.7116], ["O", 0.2115, 0.1393, 0.8182], ["O", 0.1228, 0.6794, 0.6642], ["P", 0.9964, 0.698, 0.6581], ["O", 0.3545, 0.7037, 0.5783], ["O", 0.3171, 0.1778, 0.9665], ["P", 0.1715, 0.6661, 0.9567], ["P", 0.6687, 0.1665, 0.954], ["O", 0.7217, 0.8509, 0.644], ["O", 0.0357, 0.8636, 0.6712], ["O", 0.7387, 0.4057, 0.7909], ["O", 0.1438, 0.1411, 0.929], ["P", 0.0339, 0.051, 0.7296], ["O", 0.1707, 0.8594, 0.5795], ["P", 0.1624, 0.9738, 0.6881], ["O", 0.7174, 0.7246, 0.9278], ["O", 0.8582, 0.5998, 0.6758], ["O", 0.4591, 0.0911, 0.6277]]}, "structure_after_r2scan": {"lattice_angstrom": [[9.228, 5.328, 0.0], [-9.228, 5.328, 0.0], [0.0, 0.0, 50.085]], "sites_fractional": [["Si", 0.9953, 0.5027, 0.5477], ["Si", 0.1647, 0.8335, 0.5464], ["Si", 0.0035, 0.997, 0.547], ["Si", 0.167, 0.3467, 0.5443], ["Si", 0.3334, 0.6699, 0.5447], ["Si", 0.3302, 0.1628, 0.5473], ["Si", 0.4852, 0.4869, 0.5486], ["Si", 0.6615, 0.8313, 0.5472], ["Si", 0.5013, 0.0015, 0.5453], ["Si", 0.6712, 0.3369, 0.5495], ["Si", 0.8301, 0.6621, 0.5493], ["Si", 0.8466, 0.171, 0.5485], ["C", 0.1662, 0.6679, 0.5347], ["C", 0.3338, 1.0, 0.534], ["C", 0.1664, 0.172, 0.5353], ["C", 0.3367, 0.5056, 0.5327], ["C", 0.5009, 0.8355, 0.533], ["C", 0.4982, 0.3293, 0.536], ["C", 0.6589, 0.6616, 0.5374], ["C", 0.8337, 0.9971, 0.5365], ["C", 0.6728, 0.1678, 0.5366], ["C", 0.8307, 0.5005, 0.5339], ["C", 0.9976, 0.8306, 0.5342], ["C", 0.9981, 0.3366, 0.5335], ["Si", 0.1658, 0.6668, 0.4969], ["Si", 0.3335, 0.0001, 0.4966], ["Si", 0.1667, 0.1677, 0.4971], ["Si", 0.3348, 0.5014, 0.496], ["Si", 0.5003, 0.8335, 0.4961], ["Si", 0.5001, 0.3329, 0.4977], ["Si", 0.6647, 0.6648, 0.498], ["Si", 0.8332, 0.9991, 0.4975], ["Si", 0.6689, 0.1677, 0.4977], ["Si", 0.8328, 0.5001, 0.4972], ["Si", 0.999, 0.8318, 0.497], ["Si", 0.9986, 0.3337, 0.4965], ["C", 0.1667, 0.5, 0.4844], ["C", 0.3333, 0.8333, 0.4844], ["C", 0.1667, 1.0, 0.4844], ["C", 0.3333, 0.3333, 0.4844], ["C", 0.5, 0.6667, 0.4844], ["C", 0.5, 0.1667, 0.4844], ["C", 0.6667, 0.5, 0.4844], ["C", 0.8333, 0.8333, 0.4844], ["C", 0.6667, 1.0, 0.4844], ["C", 0.8333, 0.3333, 0.4844], ["C", 0.0, 0.6667, 0.4844], ["C", 0.0, 0.1667, 0.4844], ["Si", 0.1667, 0.5, 0.4466], ["Si", 0.3333, 0.8333, 0.4466], ["Si", 0.1667, 1.0, 0.4466], ["Si", 0.3333, 0.3333, 0.4466], ["Si", 0.5, 0.6667, 0.4466], ["Si", 0.5, 0.1667, 0.4466], ["Si", 0.6667, 0.5, 0.4466], ["Si", 0.8333, 0.8333, 0.4466], ["Si", 0.6667, 1.0, 0.4466], ["Si", 0.8333, 0.3333, 0.4466], ["Si", 0.0, 0.6667, 0.4466], ["Si", 0.0, 0.1667, 0.4466], ["C", 0.1667, 0.6667, 0.434], ["C", 0.3333, 0.0, 0.434], ["C", 0.1667, 0.1667, 0.434], ["C", 0.3333, 0.5, 0.434], ["C", 0.5, 0.8333, 0.434], ["C", 0.5, 0.3333, 0.434], ["C", 0.6667, 0.6667, 0.434], ["C", 0.8333, 0.0, 0.434], ["C", 0.6667, 0.1667, 0.434], ["C", 0.8333, 0.5, 0.434], ["C", 0.0, 0.8333, 0.434], ["C", 0.0, 0.3333, 0.434], ["Si", 0.1667, 0.6667, 0.3963], ["Si", 0.3333, 0.0, 0.3963], ["Si", 0.1667, 0.1667, 0.3963], ["Si", 0.3333, 0.5, 0.3963], ["Si", 0.5, 0.8333, 0.3963], ["Si", 0.5, 0.3333, 0.3963], ["Si", 0.6667, 0.6667, 0.3963], ["Si", 0.8333, 0.0, 0.3963], ["Si", 0.6667, 0.1667, 0.3963], ["Si", 0.8333, 0.5, 0.3963], ["Si", 0.0, 0.8333, 0.3963], ["Si", 0.0, 0.3333, 0.3963], ["C", 1.0, 0.5, 0.3839], ["C", 0.1667, 0.8333, 0.3839], ["C", 0.0, 0.0, 0.3839], ["C", 0.1667, 0.3333, 0.3839], ["C", 0.3333, 0.6667, 0.3839], ["C", 0.3333, 0.1667, 0.3839], ["C", 0.5, 0.5, 0.3839], ["C", 0.6667, 0.8333, 0.3839], ["C", 0.5, 1.0, 0.3839], ["C", 0.6667, 0.3333, 0.3839], ["C", 0.8333, 0.6667, 0.3839], ["C", 0.8333, 0.1667, 0.3839], ["Si", 1.0, 0.5, 0.3461], ["Si", 0.1667, 0.8333, 0.3461], ["Si", 0.0, 0.0, 0.3461], ["Si", 0.1667, 0.3333, 0.3461], ["Si", 0.3333, 0.6667, 0.3461], ["Si", 0.3333, 0.1667, 0.3461], ["Si", 0.5, 0.5, 0.3461], ["Si", 0.6667, 0.8333, 0.3461], ["Si", 0.5, 1.0, 0.3461], ["Si", 0.6667, 0.3333, 0.3461], ["Si", 0.8333, 0.6667, 0.3461], ["Si", 0.8333, 0.1667, 0.3461], ["C", 0.1667, 0.6667, 0.3335], ["C", 0.3333, 0.0, 0.3335], ["C", 0.1667, 0.1667, 0.3335], ["C", 0.3333, 0.5, 0.3335], ["C", 0.5, 0.8333, 0.3335], ["C", 0.5, 0.3333, 0.3335], ["C", 0.6667, 0.6667, 0.3335], ["C", 0.8333, 0.0, 0.3335], ["C", 0.6667, 0.1667, 0.3335], ["C", 0.8333, 0.5, 0.3335], ["C", 0.0, 0.8333, 0.3335], ["C", 0.0, 0.3333, 0.3335], ["H", 0.1667, 0.6667, 0.3121], ["H", 0.3333, 0.0, 0.3121], ["H", 0.1667, 0.1667, 0.3121], ["H", 0.3333, 0.5, 0.3121], ["H", 0.5, 0.8333, 0.3121], ["H", 0.5, 0.3333, 0.3121], ["H", 0.6667, 0.6667, 0.3121], ["H", 0.8333, 0.0, 0.3121], ["H", 0.6667, 0.1667, 0.3121], ["H", 0.8333, 0.5, 0.3121], ["H", 0.0, 0.8333, 0.3121], ["H", 0.0, 0.3333, 0.3121], ["Si", 0.0027, 0.5011, 0.001], ["Si", 0.1661, 0.8307, 0.0006], ["Si", 0.995, 0.996, 0.9981], ["Si", 0.1673, 0.3269, 0.9984], ["Si", 0.3317, 0.6662, 0.0011], ["Si", 0.3283, 0.1689, 0.9983], ["Si", 0.5075, 0.5068, 0.9999], ["Si", 0.6679, 0.8325, 0.0019], ["Si", 0.5039, 0.0045, 0.0003], ["Si", 0.6661, 0.3287, 0.0001], ["Si", 0.8319, 0.6675, 0.0015], ["Si", 0.8293, 0.1649, 0.0005], ["C", 0.167, 0.6663, 0.014], ["C", 0.3332, 0.0015, 0.0107], ["C", 0.1632, 0.1629, 0.0125], ["C", 0.3345, 0.4992, 0.011], ["C", 0.4992, 0.8338, 0.0119], ["C", 0.5004, 0.3345, 0.011], ["C", 0.668, 0.6678, 0.0148], ["C", 0.8324, 0.0009, 0.0127], ["C", 0.6665, 0.1667, 0.0143], ["C", 0.8334, 0.4988, 0.0116], ["C", 0.0011, 0.8322, 0.0122], ["C", 0.0012, 0.3324, 0.011], ["Si", 0.1665, 0.6666, 0.051], ["Si", 0.333, 0.0007, 0.0497], ["Si", 0.1656, 0.1656, 0.0498], ["Si", 0.3335, 0.4994, 0.0498], ["Si", 0.4998, 0.8336, 0.0503], ["Si", 0.4998, 0.3335, 0.0496], ["Si", 0.6668, 0.6667, 0.0513], ["Si", 0.8336, 0.0005, 0.0502], ["Si", 0.6665, 0.1665, 0.0509], ["Si", 0.8332, 0.4995, 0.0501], ["Si", 0.0005, 0.8336, 0.0501], ["Si", 0.0004, 0.3327, 0.0498], ["C", 0.1667, 0.5, 0.0627], ["C", 0.3333, 0.8333, 0.0627], ["C", 0.1667, 1.0, 0.0627], ["C", 0.3333, 0.3333, 0.0627], ["C", 0.5, 0.6667, 0.0627], ["C", 0.5, 0.1667, 0.0627], ["C", 0.6667, 0.5, 0.0627], ["C", 0.8333, 0.8333, 0.0627], ["C", 0.6667, 1.0, 0.0627], ["C", 0.8333, 0.3333, 0.0627], ["C", 0.0, 0.6667, 0.0627], ["C", 0.0, 0.1667, 0.0627], ["Si", 0.1667, 0.5, 0.1005], ["Si", 0.3333, 0.8333, 0.1005], ["Si", 0.1667, 1.0, 0.1005], ["Si", 0.3333, 0.3333, 0.1005], ["Si", 0.5, 0.6667, 0.1005], ["Si", 0.5, 0.1667, 0.1005], ["Si", 0.6667, 0.5, 0.1005], ["Si", 0.8333, 0.8333, 0.1005], ["Si", 0.6667, 1.0, 0.1005], ["Si", 0.8333, 0.3333, 0.1005], ["Si", 0.0, 0.6667, 0.1005], ["Si", 0.0, 0.1667, 0.1005], ["C", 0.1667, 0.6667, 0.1131], ["C", 0.3333, 0.0, 0.1131], ["C", 0.1667, 0.1667, 0.1131], ["C", 0.3333, 0.5, 0.1131], ["C", 0.5, 0.8333, 0.1131], ["C", 0.5, 0.3333, 0.1131], ["C", 0.6667, 0.6667, 0.1131], ["C", 0.8333, 0.0, 0.1131], ["C", 0.6667, 0.1667, 0.1131], ["C", 0.8333, 0.5, 0.1131], ["C", 0.0, 0.8333, 0.1131], ["C", 0.0, 0.3333, 0.1131], ["Si", 0.1667, 0.6667, 0.1508], ["Si", 0.3333, 0.0, 0.1508], ["Si", 0.1667, 0.1667, 0.1508], ["Si", 0.3333, 0.5, 0.1508], ["Si", 0.5, 0.8333, 0.1508], ["Si", 0.5, 0.3333, 0.1508], ["Si", 0.6667, 0.6667, 0.1508], ["Si", 0.8333, 0.0, 0.1508], ["Si", 0.6667, 0.1667, 0.1508], ["Si", 0.8333, 0.5, 0.1508], ["Si", 0.0, 0.8333, 0.1508], ["Si", 0.0, 0.3333, 0.1508], ["C", 1.0, 0.5, 0.1633], ["C", 0.1667, 0.8333, 0.1633], ["C", 0.0, 0.0, 0.1633], ["C", 0.1667, 0.3333, 0.1633], ["C", 0.3333, 0.6667, 0.1633], ["C", 0.3333, 0.1667, 0.1633], ["C", 0.5, 0.5, 0.1633], ["C", 0.6667, 0.8333, 0.1633], ["C", 0.5, 1.0, 0.1633], ["C", 0.6667, 0.3333, 0.1633], ["C", 0.8333, 0.6667, 0.1633], ["C", 0.8333, 0.1667, 0.1633], ["Si", 1.0, 0.5, 0.2011], ["Si", 0.1667, 0.8333, 0.2011], ["Si", 0.0, 0.0, 0.2011], ["Si", 0.1667, 0.3333, 0.2011], ["Si", 0.3333, 0.6667, 0.2011], ["Si", 0.3333, 0.1667, 0.2011], ["Si", 0.5, 0.5, 0.2011], ["Si", 0.6667, 0.8333, 0.2011], ["Si", 0.5, 1.0, 0.2011], ["Si", 0.6667, 0.3333, 0.2011], ["Si", 0.8333, 0.6667, 0.2011], ["Si", 0.8333, 0.1667, 0.2011], ["C", 0.1667, 0.6667, 0.2137], ["C", 0.3333, 0.0, 0.2137], ["C", 0.1667, 0.1667, 0.2137], ["C", 0.3333, 0.5, 0.2137], ["C", 0.5, 0.8333, 0.2137], ["C", 0.5, 0.3333, 0.2137], ["C", 0.6667, 0.6667, 0.2137], ["C", 0.8333, 0.0, 0.2137], ["C", 0.6667, 0.1667, 0.2137], ["C", 0.8333, 0.5, 0.2137], ["C", 0.0, 0.8333, 0.2137], ["C", 0.0, 0.3333, 0.2137], ["H", 0.1667, 0.6667, 0.235], ["H", 0.3333, 0.0, 0.235], ["H", 0.1667, 0.1667, 0.235], ["H", 0.3333, 0.5, 0.235], ["H", 0.5, 0.8333, 0.235], ["H", 0.5, 0.3333, 0.235], ["H", 0.6667, 0.6667, 0.235], ["H", 0.8333, 0.0, 0.235], ["H", 0.6667, 0.1667, 0.235], ["H", 0.8333, 0.5, 0.235], ["H", 0.0, 0.8333, 0.235], ["H", 0.0, 0.3333, 0.235], ["O", 0.9074, 0.5407, 0.9128], ["P", 0.939, 0.683, 0.8929], ["O", 0.4262, 0.457, 0.75], ["O", 0.9239, 0.0702, 0.622], ["P", 0.6801, 0.6823, 0.9556], ["O", 0.6697, 0.3025, 0.9676], ["O", 0.5434, 0.5441, 0.9674], ["P", 0.2717, 0.242, 0.7056], ["O", 0.6276, 0.8367, 0.581], ["O", 0.2679, 0.3619, 0.6924], ["O", 0.1358, 0.4479, 0.7354], ["O", 0.4669, 0.8359, 0.6202], ["P", 0.0371, 0.5125, 0.7419], ["O", 0.3065, 0.6685, 0.9678], ["O", 0.3731, 0.3806, 0.9315], ["O", 0.2269, 0.1025, 0.6863], ["O", 0.0772, 0.6643, 0.8811], ["P", 0.2802, 0.1733, 0.7939], ["O", 0.1583, 0.1745, 0.7292], ["O", 0.9918, 0.5099, 0.5791], ["O", 0.0089, 0.8112, 0.912], ["O", 0.9713, 0.9748, 0.967], ["P", 0.5318, 0.4062, 0.7376], ["Sc", 0.9534, 0.9524, 0.9253], ["O", 0.7311, 0.2915, 0.6859], ["O", 0.0686, 0.4222, 0.9], ["O", 0.3745, 0.7334, 0.7031], ["P", 0.9893, 0.2238, 0.6078], ["O", 0.6813, 0.3442, 0.581], ["O", 0.9704, 0.674, 0.6322], ["O", 0.3744, 0.5955, 0.7865], ["P", 0.5812, 0.3609, 0.7928], ["O", 0.9405, 0.9932, 0.708], ["O", 0.2921, 0.9081, 0.6903], ["O", 0.8576, 0.0528, 0.6687], ["O", 0.5851, 0.4097, 0.6726], ["Sc", 0.1886, 0.5385, 0.6981], ["O", 0.1728, 0.312, 0.9661], ["O", 0.1733, 0.6599, 0.9264], ["O", 0.1543, 0.2513, 0.6056], ["O", 0.8271, 0.6547, 0.5808], ["P", 0.4014, 0.4792, 0.781], ["O", 0.2766, 0.3211, 0.7899], ["O", 0.4995, 0.9106, 0.6675], ["O", 0.5548, 0.3205, 0.7613], ["O", 0.182, 0.4201, 0.5746], ["O", 0.8264, 0.6594, 0.8743], ["P", 0.0513, 0.5468, 0.9028], ["P", 0.1664, 0.9897, 0.5932], ["O", 0.1111, 0.9213, 0.7223], ["P", 0.4352, 0.8903, 0.6982], ["O", 0.4948, 0.9748, 0.5788], ["P", 0.9134, 0.0032, 0.8618], ["P", 0.8027, 0.9987, 0.6985], ["O", 0.0311, 0.9901, 0.5794], ["O", 0.0318, 0.5278, 0.9676], ["O", 0.0421, 0.9573, 0.8577], ["O", 0.5307, 0.0297, 0.9677], ["Sc", 0.844, 0.5047, 0.604], ["O", 0.6699, 0.8628, 0.7016], ["P", 0.2558, 0.2575, 0.9448], ["P", 0.8597, 0.3011, 0.7026], ["O", 0.9762, 0.3347, 0.6221], ["P", 0.5227, 0.9805, 0.6399], ["O", 0.0798, 0.6226, 0.7188], ["P", 0.7918, 0.9806, 0.6409], ["P", 0.4875, 0.8362, 0.59], ["O", 0.3022, 0.1267, 0.5798], ["P", 0.7204, 0.414, 0.6667], ["O", 0.2521, 0.0855, 0.7702], ["O", 0.8084, 0.6686, 0.9689], ["O", 0.5435, 0.4891, 0.7942], ["O", 0.6611, 0.5161, 0.7248], ["O", 0.6662, 0.8093, 0.9693], ["O", 0.5226, 0.0114, 0.7156], ["O", 0.9599, 0.9684, 0.7588], ["O", 0.6692, 0.1638, 0.9251], ["O", 0.9931, 0.3598, 0.686], ["O", 0.7553, 0.3894, 0.6388], ["P", 0.1612, 0.1183, 0.8491], ["O", 0.301, 0.1955, 0.862], ["O", 0.7884, 0.9362, 0.8446], ["O", 0.8025, 0.1635, 0.9679], ["O", 0.8121, 0.1376, 0.7109], ["O", 0.3273, 0.5145, 0.62], ["O", 0.6919, 0.0508, 0.6343], ["O", 0.4149, 0.4306, 0.5802], ["O", 0.1662, 0.8, 0.9671], ["P", 0.2814, 0.4164, 0.5976], ["O", 0.1632, 0.9878, 0.6219], ["O", 0.9044, 0.1766, 0.5802], ["O", 0.0078, 0.5412, 0.7687], ["O", 0.87, 0.3735, 0.7293], ["O", 0.0435, 0.1683, 0.8528], ["O", 0.4386, 0.2296, 0.8058], ["O", 0.8944, 0.0044, 0.8921], ["O", 0.4176, 0.2729, 0.7188], ["O", 0.1721, 0.099, 0.8173], ["O", 0.1315, 0.6455, 0.6665], ["P", 0.0069, 0.667, 0.6606], ["O", 0.3569, 0.7005, 0.5783], ["O", 0.3159, 0.1801, 0.9661], ["P", 0.1686, 0.664, 0.9563], ["P", 0.6678, 0.1654, 0.9538], ["O", 0.724, 0.8253, 0.6386], ["O", 0.0467, 0.8319, 0.6744], ["O", 0.7156, 0.3877, 0.8041], ["O", 0.1409, 0.1365, 0.9285], ["P", 0.0349, 0.0101, 0.7338], ["O", 0.1697, 0.8567, 0.5793], ["P", 0.1689, 0.9359, 0.693], ["O", 0.7132, 0.719, 0.9275], ["O", 0.8654, 0.5639, 0.6771], ["O", 0.4624, 0.0707, 0.6332]]}, "definitions": "The barrier for holes is the channel's valence edge less the insulator's, and that for electrons is the insulator's conduction edge less the channel's. By our own rule, the glass's valence edge passes over one filled level for every 20 anions, which in oxides usually puts it 0.2 to 0.7 eV under the highest, and with nitrogen can put it further. Its conduction edge passes over up to as many empty levels that are spread over fewer than ten atoms.", "run_times": ["r²SCAN and HSE06 on the channel's crystal (8 atoms): 8 s on 16 vCPUs (Intel Xeon).", "melt, quench and vibrations of the glass with PET-MAD, 6 runs (109 atoms): 1,900 to 3,343 s each on 4 vCPUs (AMD EPYC).", "r²SCAN relaxation of the glass in the DFT code, 5 runs (109 atoms): 352 to 1,828 s each on 16 vCPUs (AMD EPYC, Intel Xeon).", "levels of the glass in the DFT code, once with HSE06 and twice with dielectric-dependent PBE0, 5 runs (109 atoms): 217 to 313 s each on 16 vCPUs (AMD EPYC).", "r²SCAN relaxation of the glass in the DFT code, with no result: 1,020 s on 16 vCPUs (AMD EPYC).", "melt and quench of the insulator on the channel with PET-MAD, 10 runs (282 atoms): 973 to 2,030 s each on 16 vCPUs (AMD EPYC, Intel Xeon).", "r²SCAN relaxation of the stack in the DFT code, 10 runs (378 atoms): 335 to 942 s each on 16 vCPUs (AMD EPYC, Intel Xeon)."]}